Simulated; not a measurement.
{"formula": "Mg5CuZn", "space_group": "P4/mmm", "property": "relaxed structure and formation energy", "method": {"name": "r²SCAN", "program": "dft", "known_error": "On alloys and other crystals with few anions or none in our tests, it missed measured formation enthalpies by 0.05 eV per atom and volumes by 1.5% on average. Its competing phases and elements may have used any of our builds. Put on one zero, their energies agreed within 0.13 meV per atom in nine of ten, but about one magnetic run in fifty ended in another state."}, "notes": ["A learned potential took the relaxation's first steps, and DFT finished it. No distortion of lower symmetry was looked for, except any that an order of spins or orbitals brings, so the crystal may be unstable against one.", "The hull is built from a list of measured and predicted phases of these elements, in the same method. Most of those were relaxed by a learned potential and then loosely by DFT, which in a few left the potential's cell as it was.", "In our tests the cohesive energies of 22 transition metals missed by 0.4 eV per atom on average, and a compound carries its elements' errors in proportion.", "The states at the Fermi level are averaged over about 0.1 eV.", "A label such as Mg1 counts that element's sites, in the structure's order.", "The formation energy is relative to hcp Mg, fcc Cu and hcp Zn.", "Our list of phases has no other structure of this formula, so none was compared."], "values": {"formation_energy_eV_per_atom": -0.005, "energy_above_hull_meV_per_atom": 85, "cohesive_energy_eV_per_atom": 1.99, "band_gap_eV": 0.0, "states_at_fermi_level_per_eV_per_atom": 0.35, "unenhanced_sommerfeld_coefficient_mJ_per_K2_per_mol_of_atoms": 0.82, "density_g_per_cm3": 3.02, "volume_Å3_per_atom": 19.68, "magnetic_order": "none", "dimensions_of_bonding": 3, "is_polar": false, "nearest_neighbours_Å": {"Mg–Cu": 2.69, "Mg–Mg": 2.94, "Mg–Zn": 2.97}, "neighbours": {"Mg1": "8 Mg at 2.97 Å and 4 Zn at 3.18 Å", "Mg2": "2 Cu at 2.69 Å, 7 Mg (1 at 2.94, 2 at 2.97 and 4 at 3.18 Å) and 2 Zn at 2.97 Å", "Cu": "8 Mg at 2.69 Å [cube]", "Zn": "12 Mg (8 at 2.97 and 4 at 3.18 Å) [cuboctahedron]"}, "lowest_mixture_of_other_formulas": [{"formula": "Mg", "share_of_atoms": 0.571}, {"formula": "MgCuZn", "space_group": "Imma", "share_of_atoms": 0.429, "formation_energy_eV_per_atom": -0.208, "structure_is_from": "the Materials Project"}], "energy_above_that_mixture_meV_per_atom": 85}, "structure": {"cell": {"a": 4.494, "c": 6.821}, "sites": [["Mg", "1a", 0, 0, 0], ["Mg", "4i", 0, 0.5, 0.2844], ["Cu", "1b", 0, 0, 0.5], ["Zn", "1c", 0.5, 0.5, 0]], "relaxed_in": "r²SCAN", "before_relaxation": {"source": "a calculated one from the Alexandria database", "space_group": "P4/mmm", "cell": {"a": 4.519, "c": 6.892}, "sites": [["Mg", "1a", 0, 0, 0], ["Mg", "4i", 0, 0.5, 0.285], ["Cu", "1b", 0, 0, 0.5], ["Zn", "1c", 0.5, 0.5, 0]]}}, "notes_on_the_results": {"notes": ["No moments survive from a start with parallel spins."]}, "run_times": {"relaxation_and_ground_state": ["The learned potential PET-MAD, first guess at the structure, which DFT may not use (7 atoms): 14 s on 4 vCPUs (Intel Xeon).", "r²SCAN single point, 4 runs (7 atoms): from 7 s (256 k-points, light settings) to 10 s (64 k-points, spin-polarised) on 4 vCPUs (AMD EPYC), summing to 34 s.", "r²SCAN relaxation (7 atoms, 294 k-points, 4 steps): 13 s on 4 vCPUs (AMD EPYC).", "r²SCAN relaxation (7 atoms, 640 k-points, 6 steps): 11 s on 16 vCPUs (AMD EPYC).", "r²SCAN single point with band energies (7 atoms, 288 k-points, bands at 165 k-points): 17 s on 4 vCPUs (AMD EPYC).", "Together these used 8.1 vCPU-minutes."]}}